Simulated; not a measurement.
{"film": "amorphous InGaZnO₄ of low density (5.24 g/cm³)", "defect": "one H in an oxygen vacancy", "method": "Plane-wave PAW DFT in VASP 6.6.1, with the potentials In_d, Ga_d_GW, Zn, O and H, at 450 eV, in a periodic amorphous cell of about 72 metal atoms, made self-consistent at the one k-point (¼, ¼, ¼). Each run begins with a rough one in PBEsol, which in a charged cell gives a BRMIX warning, as it starts from neutral atoms. Every run is a single point at a structure that r²SCAN relaxed in our DFT code, in a cell that a learned potential had quenched. A defect's structure is a minimum from a search about one site. It needn't be the lowest there, nor its charge the stable one. The cell has one defect for about 100 O, and a uniform background cancels any charge. Its O are matched to the perfect film's by the least movement, which also names any vacant site, and a distance from the defect is from the nearest of that site and its H. r²SCAN and LAK are meta-GGAs, and HSE06 is a screened hybrid. A shift is a core electron's binding energy, as XPS sees it, less its element's mean in the perfect cell. An initial-state shift has no hole, and is that of the depth of r²SCAN's 1s level, for the metals too. A shift with the hole comes from the cost in total energy of taking an electron from one atom's O 1s, In 3d, Ga 2p or Zn 2p shell and out of the cell, while the valence electrons relax, without spin, and the atoms and the other core electrons are held. That cost less the 1s level's depth is set against its mean over eight O, or two atoms of that metal, drawn at random from the perfect cell, and the difference is added to the initial-state shift. A defect's cell is aligned with the perfect one on the levels of the half of the atoms that lie furthest from the defect. The atoms described are any hydroxyl's O, the nearest metal to any H on metal and, where electrons are trapped, the nearby metal or pair of metals whose spheres gain most s electrons in r²SCAN. Beside an H, those must also match the metals that hold the electrons in our DFT code. If that leaves no O or no metal, the most changed one is added, which is that within 4 Å whose 1s level the defect moves most, up or down. In, Ga and Zn count as bonded to O within 2.65, 2.35 and 2.5 Å, and to H within 2.45, 2.2 and 2.25, and H to O within 1.3.", "film's_making": "The film is modelled by 8 cubic, periodic and stoichiometric cells of 168 atoms, with no surface and no hydrogen of their own. A learned potential cooled each from a melt, at 10 K/ps from 1,900 to 700 K, in a swollen box that it then released, which left it less dense, with wider voids. r²SCAN relaxed the cells to zero pressure, though a cube keeps a shear stress of about 1 GPa, and aged them: it put a vacancy (neutral, and +2) or a proton at each O, or a hydride beside each metal atom, relaxed, undid that and relaxed again, and kept any form that was over 0.04 eV lower with no O–O or metal–metal bond. A wider search can still find lower ones. A sputtered or ALD film isn't made so, and its structure may differ.", "known_errors": "An initial-state shift can have the wrong sign beside a defect: in our first 450 or so defects, r²SCAN's hole added 0.4 to 1.0 eV at a hydroxyl, and took 0.3 to 1.0 eV from a metal with trapped electrons, 0.2 ± 0.1 from a hydride's metal and 0.1 ± 0.2 from an O beside a vacancy. Beside a charged defect that was alone, with no free carriers, the shifts would be roughly 0.2 eV higher for each positive charge and lower for each negative one, which can be 100% of them, and that isn't added. The few drawn atoms leave the zero of the shifts with a hole unsure by about 0.04 eV, or 8% of a shift of 0.5 eV. In five defects' cells, a cutoff of 600 eV or four k-points moved r²SCAN's shifts by at most 0.01 eV, or 2% of their mean size. Between gases, such shifts were within about 5% of those of PySCF with all electrons, though each metal had only two or three gases. No larger cell was tried, and no second code has repeated a film.", "lab_check": "Against hydroxyls' measured O 1s shifts in eight crystalline hydroxides and oxyhydroxides, r²SCAN's were 14% (0.16 eV) off on average, mostly too small, which passes our bar of 25%. LAK's and HSE06's were 12% off. In amorphous InGaZnO₄, ZnGa₂O₄ and ZnAl₂O₄, seven separations of O 1s from a metal's line, less the same in that metal's own oxide, were 92% (0.23 eV) off in r²SCAN, which misses that bar, though the sources themselves scatter by 0.1 to 0.3 eV. The shifts of metal–metal bonds in GaSe and InSe had the right sign and were 33% too small, but are too few for a test. No shift at a vacancy or a hydride was checked.", "series": "XPS shifts: single H atoms in oxygen vacancies in amorphous InGaZnO₄ of low density (5.24 g/cm³)", "cell": {"name": "cell 7, site 142", "atoms_with_no_defect": "In24 Ga24 Zn24 O96", "side_Å": 13.43, "film's_density_g/cm³": 5.24}, "charge": "+1", "hydrogen_is": "H on metal", "metals_about_the_vacant_site_in_the_perfect_film": "Ga2Zn2", "atoms_within_4_Å_of_the_defect_or_described_below,_by_their_numbers_in_this_cell,_xyz_in_Å": "the vacant site: -0.36 0.14 0.04; H 167: 0.00 0.00 0.00; Ga 41: 0.17 -0.86 1.45; Ga 37: 0.97 1.12 -0.98; Zn 59: -1.21 2.50 0.71; O 166: 0.11 2.67 -0.58; O 78: 1.61 -1.93 1.16; O 91: 2.66 0.68 -0.48; O 129: 0.14 0.34 2.80; O 106: -2.84 1.65 0.24; O 163: 0.85 0.62 -2.75; O 86: -1.12 -2.11 1.83; Zn 64: 2.98 -1.32 -0.08; Zn 58: -2.64 -1.03 -2.07; O 136: -2.30 0.75 -2.60; O 156: 2.24 -1.84 -1.85; O 138: -3.09 -1.95 -0.54; Ga 44: -3.19 1.94 -1.54; Ga 32: 1.78 -0.86 -3.30; O 92: -2.74 0.06 3.08; O 141: -1.88 2.95 2.44", "atoms": [{"line": "O 1s of atom 166", "is": "the most changed O within 4 Å", "neighbours_(and_how_many_O_each_metal_has)": "Ga at 1.82 Å (3 O), Zn at 1.86 Å (3 O), In at 2.24 Å (5 O)", "from_the_defect_Å": 2.65, "in_the_perfect_film": "Ga at 1.85 Å (4 O), Zn at 1.89 Å (4 O), In at 2.16 Å (5 O)", "moved_from_there_Å": 0.09, "initial-state_shift_in_r²SCAN_eV": 0.5, "of_which_the_change_from_the_perfect_film_eV": 0.43, "shift_with_the_hole_eV": {"r²SCAN": 0.41, "LAK": 0.4, "HSE06": 0.41}}, {"line": "Ga 2p of atom 41", "is": "the nearest metal to an H on metal", "neighbours": "O at 1.80, 1.82 and 1.84 Å; H at 1.70 Å; nearest metal Ga at 3.11 Å", "from_the_defect_Å": 1.7, "in_the_perfect_film": "O at 1.82, 1.82, 1.85 and 1.86 Å; nearest metal Ga at 3.09 Å", "moved_from_there_Å": 0.07, "initial-state_shift_in_r²SCAN_eV": 0.48, "of_which_the_change_from_the_perfect_film_eV": 0.49, "shift_with_the_hole_eV": {"r²SCAN": 0.33, "LAK": 0.3, "HSE06": 0.35}}], "other_atoms_within_4_Å": {"columns": "the atom (and its neighbours), its distance from the defect in Å, its initial-state shift in r²SCAN, and the change in that from the perfect film, in eV", "rows": ["Ga 37 (3 O and 1 H, was 4 O) 1.78 0.72 0.58", "Zn 59 (3 O, was 4 O) 2.60 1.01 0.33", "O 78 (InGaZn) 2.77 0.29 0.04", "O 91 (InGaZn) 2.79 0.24 0.14", "O 129 (In2Ga) 2.81 0.08 0.12", "O 106 (InGaZn, was InGaZn2) 2.91 -0.42 -0.33", "O 163 (Ga2Zn) 2.94 0.61 0.22", "O 86 (InGa2) 2.97 0.52 0.04", "Zn 64 (5 O) 3.26 -0.31 0.02", "Zn 58 (4 O) 3.32 0.27 0.23", "O 136 (GaZn2) 3.33 -0.35 0.16", "O 156 (InGaZn) 3.44 -0.23 0.06", "O 138 (InGaZn) 3.48 -0.43 -0.09", "Ga 44 (4 O) 3.71 -0.47 -0.14", "Ga 32 (4 O) 3.85 0.16 0.09", "O 92 (InGa2) 3.85 0.13 -0.05", "O 141 (In2GaZn) 3.99 0.69 -0.09"]}, "initial-state_shifts_in_r²SCAN_of_the_cell's_95_O": {"mean_change_from_the_perfect_film_of_the_12_within_4_Å_eV": 0.05, "greatest_eV": {"here": 0.89, "at_the_same_sites_in_the_perfect_film": 0.86}, "number_over_+0.8_eV": {"here": 1, "at_the_same_sites_in_the_perfect_film": 1}}, "rough_addition_to_the_shifts_beside_the_defect_if_it_were_alone,_with_no_background_or_free_carriers,_as_a_point_charge_in_the_film's_calculated_static_permittivity_eV": 0.25, "mean_seconds_for_one_hole_on_16_vCPUs,_with_the_last_two_starting_from_r²SCAN's_orbitals": {"the start in PBEsol": 307, "r²SCAN": 540, "LAK": 612, "HSE06": 2986}, "run_times": ["r²SCAN ground state, with core levels and field gradients, in VASP, 2 runs (168 atoms): 525 to 676 s each on 16 vCPUs (AMD EPYC).", "single points with a core hole in r²SCAN, then LAK, then HSE06, in VASP, 2 runs (168 atoms): 3,815 to 5,077 s each on 16 vCPUs (AMD EPYC).", "LAK ground state, with core levels and field gradients, in VASP (168 atoms): 859 s on 16 vCPUs (AMD EPYC).", "HSE06 ground state, with core levels and field gradients, in VASP (168 atoms): 3,116 s on 16 vCPUs (AMD EPYC)."]}